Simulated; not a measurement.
{"material": "amorphous Sr₀.₆La₀.₄O₀.₈₇N₀.₂₂ on GaN", "family": "amorphous insulators on GaN and silicon carbide", "design": {"channel": "GaN", "host": "Sr", "guest": "La", "share": 0.4, "nitrogen": 0.2}, "what": "one cell of amorphous Sr₀.₆La₀.₄O₀.₈₇N₀.₂₂", "formula": "La18Sr27N10O39", "method": "Quenched from the melt with the learned potential PET-MAD, which also gave the vibrations, and relaxed with its cell in r²SCAN (our DFT code). The gap with vibrations is from one snapshot, so its difference from the gap at rest is noisy. A gap is at Γ. It passes over one filled level for every 20 anions, and up to as many empty ones that are spread over fewer than ten atoms. The optical permittivity is from r²SCAN in VASP.", "check_against_measurements": {"summary": "Barriers for holes were compared with 18 photoemission values from three groups, mostly of simple oxides on GaN. A change of insulator within one group's values was 0.63 eV off, against 1.03 eV for predicting no change, but among the metal oxides alone it was hardly better than predicting no change. Barriers for electrons failed the same check (1.6 eV off, no better than no change), and oxynitrides, the interface's own dipole and the other properties are unchecked.", "properties": {"barrier for holes": {"bar": "missed, with an error in a change of 0.63 eV, where 0.5 was allowed and predicting no change gives 1.03", "least_change_taken_as_resolved": "0.65 eV"}}, "failed": {"barrier for electrons": "an error in a change of 1.63 eV, against a bar of 0.50 and 1.60 for predicting no change"}}, "known_limit": "Against 12 measured cases on GaN and SiC, ten of this method's conduction edges were within about 0.8 eV, as often high as low. MgO's was about 3 eV too low, and that of an oxide of Al and Ti 1.5 eV too high. So a change in the barrier for electrons between insulators was no better than predicting none.", "caveats": ["By our own rule, a cell is partly crystallised if its cations' strongest Bragg peak is over half a perfect crystal's. Glassy ones have 0.15 to 0.4 of it, and some lie between.", "The hybrid's gaps of these glasses can miss those of real films by about 2 eV either way. Silica's is 9.9 eV against a measured 8.9 (Afanas'ev and Stesmans, 2000), and MgO's barriers on GaN are 2.3 eV for holes and 0.1 for electrons, against a measured 1.2 and 2.8 (Supardan and colleagues, 2019)."], "quench_ps": 13.8, "partly_crystallised": false, "density_g_cm3": 4.619, "optical_permittivity_zz": 3.847, "gap_ev": {"r2scan": 1.132, "hse06": 1.764, "dielectric_dependent_pbe0": 2.531, "dielectric_dependent_pbe0_with_vibrations": 2.158}, "cations": {"La": {"anions_around": 5.0, "median_bond_angstrom": 2.404}, "Sr": {"anions_around": 5.0, "median_bond_angstrom": 2.515}}, "largest_force_left_ev_angstrom": 0.041, "structure_from_learned_potential": {"lattice_angstrom": [[12.614, 0.0, 0.0], [0.0, 12.614, 0.0], [0.0, 0.0, 12.614]], "sites_fractional": [["Sr", 0.3464, 0.6532, 0.0692], ["La", 0.1757, 0.5912, 0.296], ["O", 0.5357, 0.4529, 0.1716], ["La", 0.4052, 0.8322, 0.3038], ["Sr", 0.8786, 0.883, 0.2176], ["N", 0.7504, 0.7349, 0.258], ["N", 0.0642, 0.9214, 0.2448], ["La", 0.3315, 0.5774, 0.7592], ["O", 0.8219, 0.9224, 0.0326], ["Sr", 0.368, 0.386, 0.9624], ["N", 0.5342, 0.7011, 0.3979], ["Sr", 0.9059, 0.3474, 0.9721], ["La", 0.6077, 0.617, 0.2515], ["Sr", 0.1282, 0.2534, 0.4904], ["O", 0.3412, 0.9569, 0.1612], ["O", 0.6899, 0.6504, 0.8358], ["O", 0.1447, 0.5751, 0.7887], ["N", 0.0498, 0.5185, 0.192], ["O", 0.8642, 0.8755, 0.4518], ["Sr", 0.5548, 0.3979, 0.7505], ["La", 0.6659, 0.8385, 0.4171], ["O", 0.6076, 0.0927, 0.0903], ["Sr", 0.6154, 0.3042, 0.0855], ["N", 0.8974, 0.5644, 0.9746], ["Sr", 0.7958, 0.1197, 0.0982], ["O", 0.82, 0.0642, 0.2762], ["Sr", 0.1092, 0.3832, 0.763], ["O", 0.0628, 0.8465, 0.6173], ["O", 0.109, 0.3654, 0.9727], ["Sr", 0.995, 0.4527, 0.4081], ["La", 0.1807, 0.8688, 0.1189], ["Sr", 0.6035, 0.1015, 0.2848], ["Sr", 0.5916, 0.5672, 0.9776], ["Sr", 0.8717, 0.6826, 0.4053], ["O", 0.6409, 0.8884, 0.595], ["O", 0.8031, 0.4988, 0.3648], ["O", 0.9134, 0.3652, 0.7857], ["Sr", 0.4137, 0.583, 0.4969], ["O", 0.8718, 0.0787, 0.6609], ["O", 0.3459, 0.397, 0.7652], ["La", 0.6191, 0.7332, 0.6966], ["La", 0.8689, 0.2985, 0.629], ["Sr", 0.6306, 0.8781, 0.1121], ["O", 0.6886, 0.1513, 0.4556], ["O", 0.2921, 0.9258, 0.4012], ["N", 0.7006, 0.3658, 0.6079], ["La", 0.4063, 0.3832, 0.2773], ["O", 0.9443, 0.7264, 0.7706], ["O", 0.5658, 0.3843, 0.9307], ["O", 0.009, 0.461, 0.5984], ["O", 0.1657, 0.1708, 0.1581], ["O", 0.2599, 0.6333, 0.5914], ["Sr", 0.8274, 0.7487, 0.9276], ["Sr", 0.8567, 0.5323, 0.1655], ["Sr", 0.6692, 0.0454, 0.6863], ["N", 0.1714, 0.7366, 0.9908], ["O", 0.5681, 0.9249, 0.2896], ["O", 0.9339, 0.1548, 0.9711], ["O", 0.0587, 0.6512, 0.4264], ["O", 0.4354, 0.2056, 0.2459], ["La", 0.8729, 0.0706, 0.4612], ["Sr", 0.0771, 0.0462, 0.6608], ["La", 0.8702, 0.8389, 0.6441], ["La", 0.0772, 0.5737, 0.9842], ["Sr", 0.1184, 0.8045, 0.8166], ["O", 0.7661, 0.6831, 0.5868], ["O", 0.2648, 0.7343, 0.2293], ["O", 0.2055, 0.3955, 0.3505], ["Sr", 0.4175, 0.1024, 0.0675], ["N", 0.928, 0.2691, 0.4338], ["O", 0.0708, 0.9879, 0.8525], ["O", 0.5068, 0.4217, 0.431], ["O", 0.5291, 0.7137, 0.1157], ["La", 0.5696, 0.2651, 0.5276], ["La", 0.1126, 0.8872, 0.4253], ["La", 0.0856, 0.6365, 0.6144], ["Sr", 0.3407, 0.2066, 0.7468], ["N", 0.7988, 0.3176, 0.1554], ["O", 0.2948, 0.4673, 0.1396], ["O", 0.5222, 0.192, 0.6819], ["O", 0.4154, 0.574, 0.9162], ["N", 0.0702, 0.0683, 0.4509], ["O", 0.5125, 0.5848, 0.6585], ["La", 0.7796, 0.3116, 0.3367], ["La", 0.1465, 0.3598, 0.1589], ["O", 0.1605, 0.2165, 0.6753], ["La", 0.8942, 0.0099, 0.8786], ["Sr", 0.1343, 0.1575, 0.9622], ["Sr", 0.2788, 0.0842, 0.2954], ["Sr", 0.6694, 0.5291, 0.509], ["Sr", 0.854, 0.5503, 0.7716], ["Sr", 0.0165, 0.1134, 0.2578], ["O", 0.3233, 0.1946, 0.9332], ["O", 0.7658, 0.8988, 0.7886]]}, "structure_after_r2scan": {"lattice_angstrom": [[12.614, -0.074, -0.017], [-0.074, 12.527, 0.114], [-0.017, 0.114, 12.812]], "sites_fractional": [["Sr", 0.345, 0.6573, 0.0663], ["La", 0.1732, 0.593, 0.2948], ["O", 0.5381, 0.457, 0.1671], ["La", 0.4044, 0.8359, 0.3065], ["Sr", 0.8816, 0.8812, 0.2149], ["N", 0.7504, 0.7369, 0.2625], ["N", 0.0666, 0.9235, 0.2515], ["La", 0.3344, 0.5735, 0.7553], ["O", 0.8201, 0.9234, 0.0333], ["Sr", 0.3614, 0.3847, 0.9611], ["N", 0.5336, 0.7014, 0.3956], ["Sr", 0.9069, 0.3489, 0.9715], ["La", 0.6067, 0.6215, 0.2499], ["Sr", 0.1276, 0.2594, 0.4944], ["O", 0.3454, 0.961, 0.1635], ["O", 0.6862, 0.6491, 0.8369], ["O", 0.1474, 0.5776, 0.7853], ["N", 0.0483, 0.5193, 0.1952], ["O", 0.8628, 0.8735, 0.4582], ["Sr", 0.5556, 0.3907, 0.7515], ["La", 0.6653, 0.841, 0.4177], ["O", 0.6107, 0.0936, 0.0936], ["Sr", 0.6138, 0.3054, 0.0875], ["N", 0.8945, 0.5631, 0.9766], ["Sr", 0.7994, 0.1205, 0.1007], ["O", 0.8206, 0.0601, 0.2759], ["Sr", 0.1102, 0.3816, 0.7634], ["O", 0.063, 0.8427, 0.6199], ["O", 0.1108, 0.3635, 0.9727], ["Sr", 0.996, 0.4519, 0.404], ["La", 0.1813, 0.8709, 0.1233], ["Sr", 0.6054, 0.104, 0.2838], ["Sr", 0.5855, 0.5659, 0.9787], ["Sr", 0.8718, 0.684, 0.4088], ["O", 0.6397, 0.8843, 0.5935], ["O", 0.8057, 0.4972, 0.3672], ["O", 0.9133, 0.3675, 0.785], ["Sr", 0.415, 0.5779, 0.4951], ["O", 0.8717, 0.083, 0.6555], ["O", 0.345, 0.3936, 0.7667], ["La", 0.6197, 0.7271, 0.694], ["La", 0.8717, 0.3006, 0.628], ["Sr", 0.6322, 0.8819, 0.1163], ["O", 0.6864, 0.1485, 0.4552], ["O", 0.2959, 0.9325, 0.4016], ["N", 0.7005, 0.3618, 0.6058], ["La", 0.4081, 0.3871, 0.2724], ["O", 0.9398, 0.7276, 0.7786], ["O", 0.5588, 0.3812, 0.9316], ["O", 0.0254, 0.4481, 0.5913], ["O", 0.1628, 0.1732, 0.1587], ["O", 0.2631, 0.6298, 0.5882], ["Sr", 0.8219, 0.7504, 0.929], ["Sr", 0.8556, 0.5311, 0.1659], ["Sr", 0.671, 0.0432, 0.6788], ["N", 0.1646, 0.7402, 0.9958], ["O", 0.5688, 0.9273, 0.2899], ["O", 0.933, 0.1564, 0.9715], ["O", 0.058, 0.6502, 0.4265], ["O", 0.4399, 0.2115, 0.2365], ["La", 0.8725, 0.0699, 0.4605], ["Sr", 0.0743, 0.0469, 0.6613], ["La", 0.8715, 0.8365, 0.6472], ["La", 0.0752, 0.5758, 0.9831], ["Sr", 0.1134, 0.8026, 0.8188], ["O", 0.7692, 0.6762, 0.5927], ["O", 0.27, 0.734, 0.2275], ["O", 0.2089, 0.394, 0.3461], ["Sr", 0.422, 0.1035, 0.0659], ["N", 0.9253, 0.2688, 0.4301], ["O", 0.0652, 0.988, 0.8495], ["O", 0.5089, 0.4191, 0.427], ["O", 0.5322, 0.7159, 0.1097], ["La", 0.5702, 0.2632, 0.528], ["La", 0.1158, 0.8911, 0.4291], ["La", 0.0906, 0.6322, 0.6103], ["Sr", 0.3393, 0.2026, 0.7493], ["N", 0.7978, 0.3182, 0.1567], ["O", 0.2941, 0.4701, 0.1358], ["O", 0.5204, 0.192, 0.6828], ["O", 0.4096, 0.5766, 0.9146], ["N", 0.0706, 0.0696, 0.4561], ["O", 0.5136, 0.5768, 0.6546], ["La", 0.7777, 0.3109, 0.3365], ["La", 0.1453, 0.3623, 0.1592], ["O", 0.1612, 0.2157, 0.6765], ["La", 0.8914, 0.0126, 0.8787], ["Sr", 0.1322, 0.1585, 0.9667], ["Sr", 0.2808, 0.0881, 0.2896], ["Sr", 0.6711, 0.5272, 0.5067], ["Sr", 0.8491, 0.5521, 0.7789], ["Sr", 0.0178, 0.1148, 0.2652], ["O", 0.321, 0.1907, 0.9329], ["O", 0.7647, 0.9015, 0.787]]}, "run_times": ["r²SCAN and HSE06 on the channel's crystal in our DFT code (4 atoms): 11 s on 16 vCPUs (Intel Xeon).", "melt, quench and vibrations of the glass with PET-MAD, 6 runs (94 atoms): 2,348 to 2,632 s each on 4 vCPUs (AMD EPYC).", "r²SCAN relaxation of the glass in our DFT code, 6 runs (94 atoms): 159 to 2,312 s each on 16 vCPUs (AMD EPYC, Intel Xeon).", "levels of the glass in our DFT code, once with HSE06 and twice with dielectric-dependent PBE0, 6 runs (94 atoms): 285 to 1,768 s each on 16 vCPUs (AMD EPYC, Intel Xeon).", "melt and quench of the insulator on the channel with PET-MAD, 10 runs (281 atoms): 845 to 4,415 s each on 16 vCPUs (AMD EPYC, Intel Xeon).", "r²SCAN relaxation of the stack in our DFT code, 10 runs (371 atoms): 680 to 1,372 s each on 16 vCPUs (AMD EPYC, Intel Xeon)."]}